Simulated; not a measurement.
{"formula": "LaBi3Se6", "space_group": "P2_1/m", "property": "doping limits", "method": {"name": "r²SCAN+rVV10 supercells of the charged native defects, at one k-point, corrected for their size, and set against HSE06's band edges", "program": "VASP 6.6.1, with our DFT code for the band edges and the permittivity, and pydefect 0.10.1 for the correction", "known_error": "Where two crystals' limits differed by 0.75 eV or more, the one with the lower value had reached the higher measured carrier density in 26 of 26 p-type pairs, mostly against three oxides, and 36 of 47 n-type ones, and in wide gaps the limits can be too hopeful by 0.7 eV or more."}, "notes": ["A limit is the Fermi level at which the first of these native defects costs nothing, and says nothing of whether a dopant dissolves or is shallow.", "The remaining notes are on the crystal's structure and ground state.", "Without spin–orbit coupling, the gap in r²SCAN+rVV10 of a compound of Pb, Bi or Po can be far wider than the real one, as it is in PbTe and Bi₂Te₃.", "With spin–orbit coupling a gap in r²SCAN+rVV10 is usually too narrow, so it needn't be nearer the real one than the gap without."], "caution": "Some of these results are doubtful; see the notes after them.", "values": {"host_band_gap_eV": 1.57, "p_type_limit_above_valence_band_eV": 0.37, "n_type_limit_below_conduction_band_eV": 0.27, "growth_for_these_limits": "the best for each doping"}, "structure": {"cell": {"a": 12.213, "b": 4.164, "c": 12.117, "beta": 108.36}, "sites": [["La", "2e", 0.1918, 0.25, 0.0419], ["Bi", "2e", 0.3385, 0.25, 0.4434], ["Bi", "2e", 0.5978, 0.25, 0.1505], ["Bi", "2e", 0.9711, 0.25, 0.6905], ["Se", "2e", 0.1193, 0.25, 0.4758], ["Se", "2e", 0.2439, 0.25, 0.8015], ["Se", "2e", 0.5723, 0.25, 0.3958], ["Se", "2e", 0.6065, 0.25, 0.9229], ["Se", "2e", 0.7701, 0.25, 0.7508], ["Se", "2e", 0.9669, 0.25, 0.1111]], "relaxed_in": "r²SCAN+rVV10", "starting_structure": "a calculated one from the Alexandria database"}, "ground_state": {"method": "r²SCAN+rVV10", "program": "our DFT code", "energy_above_hull_meV_per_atom": 3, "magnetic_order": "none"}, "notes_on_the_results": {"notes": ["The limits are from vacancies of La, Bi and Se; interstitial La, Bi and Se; the antisites Se on La, Se on Bi, La on Se, Bi on La and Bi on Se. Of the sites of Se, only three were calculated. Net charges are in brackets, with any spin. With its electrons paired, each is taken at its usual charges, or, if it has none, at growing charges of both signs, up to one that is too great for it, and beyond 4 only as far as its ions' full charges lead. Unpaired electrons are tried where one of those states has a level for them. A listed state needn't be the defect's stable one anywhere in the gap, and at a high charge may include carriers that the host traps beside it. The supercell has 60 atoms, and its images lie 12.1 Å apart. There, at one mean-value k-point, away from Γ, VASP relaxed 83 defect structures with PBEsol, and then, with r²SCAN+rVV10, each defect's best at each charge that it held. A relaxation stops, often at its first step in the second functional, once it is predicted to gain under 4 meV more in the first or 8 meV in the second, and that gain is counted. One that runs out of steps may have up to 50 meV left. The size correction (after Kumagai and Oba) uses a static permittivity of 24 to 43 by axis.", "Aligned by the mean electrostatic potential, HSE06's valence-band top lies 0.18 eV below r²SCAN+rVV10's, and its conduction-band bottom 0.10 eV above r²SCAN+rVV10's, whose gap is 1.29 eV with the supercell's settings. These values leave out spin–orbit coupling, which narrows the ground state's gap by 0.72 eV. The chemical potentials are bounded by the crystal's competing phases, calculated in our DFT code with r²SCAN+rVV10 at 0 K. Any lower form of its own formula is ignored. These energies put the crystal 3 meV per atom above its competing phases of other formulas, which is within the functional's error, so it is taken as level with them, which narrows the chemical potentials' range or fixes them.", "p-type limit: 0.37 eV, counted from the valence-band top into the gap. With the Fermi level there, interstitial Bi (3+) costs nothing. This is with chemical potentials, counted from the elements at 0 K, of −5.12 eV for La, −0.32 eV for Bi and −0.52 eV for Se, in equilibrium with solid Bi₂Se₃ from the Materials Project, solid La₂Se₃ (structure by analogy) and solid La₁₀Se₁₉ from the Materials Project. The limit depends on how stable solid La₂Se₃ really is, for which only a predicted structure was used.", "In that growth, with the Fermi level at the valence-band top, the formation energies, in the order in which the donors would pin it, are −1.12 eV for interstitial Bi (3+), −0.89 eV for interstitial La (3+), −0.19 eV for interstitial Bi (2+, spin 1/2), 0.00 eV for La on Se (5+), 0.25 eV for the Se vacancy (2+), 0.53 eV for La on Se (4+, spin 1/2), 2.48 eV for La on Se (3+), 0.97 eV for the Se vacancy (+, spin 1/2), 1.63 eV for Se on Bi (+), 3.32 eV for La on Se (2+, spin 1/2), 2.14 eV for Se on La (+) and 2.77 eV for La on Se (+). Where a defect costs more at a greater charge, by these energies it never takes that charge with the Fermi level in the gap. Interstitial Bi (3+) has 5 Se at 2.78 to 2.94 Å.", "n-type limit: 0.27 eV, counted from the conduction-band bottom into the gap. With the Fermi level there, the La vacancy (3−) costs nothing. By HSE06's edges that is too near the edge to tell whether n-type doping is hindered. This is with chemical potentials, counted from the elements at 0 K, of −4.79 eV for La, 0.00 eV for Bi and −0.73 eV for Se, in equilibrium with elemental Bi, solid Bi₂Se₃ from the Materials Project and solid La₂Se₃ (structure by analogy). The limit depends on how stable solid La₂Se₃ really is, for which only a predicted structure was used.", "In that growth, with the Fermi level at the conduction-band bottom, the formation energies, in the order in which the acceptors would pin it, are −0.80 eV for the La vacancy (3−), −0.76 eV for the Bi vacancy (3−), 0.09 eV for Bi on Se (−), 0.73 eV for Se on La (3−), 0.71 eV for the Bi vacancy (2−, spin 1/2), 0.72 eV for the La vacancy (2−, spin 1/2), 0.94 eV for interstitial Se (2−), 1.28 eV for the Se vacancy (2−), 1.50 eV for Se on La (2−, spin 1/2), 3.15 eV for La on Se (3−), 1.27 eV for the Se vacancy (−, spin 1/2), 1.76 eV for interstitial Se (−, spin 1/2), 3.55 eV for La on Se (2−, spin 1/2), 1.96 eV for Se on La (−) and 3.24 eV for La on Se (−). Where a defect costs more at a greater charge, by these energies it never takes that charge with the Fermi level in the gap. Around the La vacancy (3−), its 8 nearest Se (at first 3.04 to 3.18 Å away) move by up to 0.3 Å outwards.", "Interstitial Bi (5+), interstitial Bi (4+), Se on La (3+), Se on La (2+), Bi on La (2+) and Bi on La (+) are left out, since each doesn't hold that charge here, and takes electrons from the valence band or from distant atoms. Se on La (5−) and Se on La (4−) are left out, since each doesn't hold that charge here, and gives electrons to the conduction band or to distant atoms. Whether a defect holds a charge was tested only in PBEsol or r²SCAN, so a state that is left out might be held with the Fermi level between r²SCAN's band edge and HSE06's. A hole or an electron in a wide orbital that is made of a band's own states is taken to move with that band's edge from r²SCAN to HSE06. The formation energies above include that change, which is 0.19 eV for the Se vacancy (2−), 0.10 eV for the Se vacancy (−, spin 1/2), 0.18 eV for the La vacancy (2−, spin 1/2) and 0.18 eV for the Bi vacancy (2−, spin 1/2).", "The remaining notes are on the crystal's structure and ground state.", "The ground state's band edges weren't searched for again with spin–orbit coupling, so its gap with that may be too wide."]}, "run_times": {"this_property": ["Our DFT code, r²SCAN single point (20 atoms, 18 k-points): 16 s on 4 vCPUs (AMD EPYC).", "Our DFT code, r²SCAN single point (20 atoms, 81 k-points): 19 s on 16 vCPUs (Intel Xeon).", "Our DFT code, r²SCAN single point with band energies, 2 runs (20 atoms, 18 k-points): 16 s (bands at 34 k-points) and 33 s (bands at 67 k-points) on 16 vCPUs (AMD EPYC).", "Our DFT code, r²SCAN single point with band energies, 2 runs (20 atoms): 26 s (18 k-points, bands at 11 k-points) and 33 s (36 k-points, bands at 4 k-points) on 4 vCPUs (AMD EPYC).", "Our DFT code, HSE06 single point with band energies (20 atoms, 36 k-points, bands at 4 k-points): 94 min on 32 vCPUs (AMD EPYC).", "Our DFT code, r²SCAN DFPT Γ-point phonons, permittivity and Born charges with their ground state (20 atoms, 48 k-points, further k-points of its own for the field's response): 6.4 min on 16 vCPUs (AMD EPYC).", "pydefect, finite-size charge corrections, 110 runs: 2 to 3 s each on 4 vCPUs (AMD EPYC), summing to 4.2 min.", "Its runs, timed or not, include those on the perfect crystal, and any on an element, but not those behind its hull of competing phases."]}}